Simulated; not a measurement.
{"formula": "YbTaO4", "space_group": "P2/c", "property": "a calculation that gave no result", "of": {"calculation": "the dielectric response"}, "method": {"name": "the dielectric response, for the crystal as relaxed in r²SCAN", "program": "dft"}, "notes": ["Perturbation theory here doesn't take r²SCAN with spin. So this calculation moves atoms for the vibrations and the Born charges, and takes the electronic permittivity from HSE06, or failing that from PBEsol. It also repeats the whole in PBEsol, for comparison.", "The remaining notes are on the crystal's structure and ground state.", "r²SCAN binds trivalent Yb too weakly, by about 0.6 eV for each Yb atom beyond its usual error, and divalent YbCl₂ by 0.4, in our tests against measurement. It also puts Yb's filled 4f levels too high, which narrows the gap of a compound of divalent Yb or closes it.", "Beside the open 4f shell of trivalent Ce, Eu or Yb, the gap in r²SCAN usually opens at the 4f levels, and was 4 to 8 times too narrow in our tests on five oxides.", "With spin–orbit coupling a gap in r²SCAN is usually too narrow, so it needn't be nearer the real one than the gap without.", "r²SCAN can choose the wrong magnetic order, or give one to a crystal that really has none."], "caution": "The crystal's structure or ground state is in some doubt; see the notes after the results.", "structure": {"cell": {"a": 5.073, "b": 5.389, "c": 5.248, "beta": 96.17}, "sites": [["Yb", "2e", 0, 0.2346, 0.25], ["Ta", "2f", 0.5, 0.6994, 0.25], ["O", "4g", 0.2502, 0.0778, 0.5942], ["O", "4g", 0.2656, 0.4379, 0.9923]], "relaxed_in": "r²SCAN", "starting_structure": "a calculated one from the Materials Project"}, "ground_state": {"method": "r²SCAN", "program": "dft", "energy_above_hull_meV_per_atom": 0, "magnetic_order": "ferromagnetic", "kind_of_order_is_decided_in_this_method": false}, "notes_on_the_results": {"notes": ["The electrons, or their response, did not reach self-consistency.", "The remaining notes are on the crystal's structure and ground state.", "The magnetic order is undecided, since the lowest states are too close to rank with confidence.", "The gap depends on the order: in r²SCAN and on the same k-points, another state, with opposed spins and no net moment, has a gap that is 0.11 eV wider."]}, "run_times": {"this_calculation": ["r²SCAN finite-difference Γ-point phonons with their ground state, with its SCF unconverged, 2 runs (12 atoms, 150 k-points, spin-polarised): 5.7 to 12 min each on 16 vCPUs (Intel Xeon)."]}}